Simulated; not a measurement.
{"formula": "LaSeF", "space_group": "P6_3/mmc", "property": "doping limits", "method": {"name": "r²SCAN supercells of the charged native defects, at one k-point, corrected for their size, and set against HSE06's band edges", "program": "VASP 6.6.1, with our DFT code for the band edges and the permittivity, and pydefect 0.10.1 for the correction", "known_error": "Where two crystals' limits differed by 0.75 eV or more, the one with the lower value had reached the higher measured carrier density in 26 of 26 p-type pairs, mostly against three oxides, and 36 of 47 n-type ones, and in wide gaps the limits can be too hopeful by 0.7 eV or more."}, "notes": ["The limits are from vacancies of La, Se and F; interstitial La, Se and F; the antisites F on Se, F on La, Se on La, La on F, La on Se and Se on F. Net charges are in brackets, with any spin. With its electrons paired, each is taken at its usual charges, or, if it has none, at growing charges of both signs, up to one that is too great for it, and beyond 4 only as far as its ions' full charges lead. Unpaired electrons are tried where one of those states has a level for them. A listed state needn't be the defect's stable one anywhere in the gap, and at a high charge may include carriers that the host traps beside it. The supercell has 48 atoms, and its images lie 11.0 Å apart. There, at one mean-value k-point, away from Γ, VASP relaxed 66 defect structures with PBEsol, and then, with r²SCAN, each defect's best at each charge that it held. A relaxation stops, often at its first step in the second functional, once it is predicted to gain under 4 meV more in the first or 8 meV in the second, and that gain is counted. One that runs out of steps may have up to 50 meV left. The size correction (after Kumagai and Oba) uses a static permittivity of 18 to 21 by axis.", "A limit is the Fermi level at which the first of these native defects costs nothing, and says nothing of whether a dopant dissolves or is shallow. The growth may be as rich in F as the element is at 0 K, and isn't limited by the hot gas.", "The remaining notes are on the crystal's structure and ground state.", "The gap in r²SCAN is typically 20 to 30% too narrow, by our tests."], "caution": "The crystal's structure or ground state is in some doubt; see the notes after the results.", "values": {"host_band_gap_eV": 2.63, "p_type_limit_above_valence_band_eV": 0.84, "n_type_limit_below_conduction_band_eV": -1.02, "growth_for_these_limits": "the best for each doping"}, "structure": {"cell": {"a": 4.223, "c": 8.247}, "sites": [["La", "2c", "1/3", "2/3", 0.25], ["Se", "2a", 0, 0, 0], ["F", "2d", "1/3", "2/3", 0.75]], "relaxed_in": "r²SCAN", "starting_structure": "a calculated one from the Materials Project"}, "ground_state": {"method": "r²SCAN", "program": "our DFT code", "energy_above_hull_meV_per_atom": 0, "magnetic_order": "none"}, "notes_on_the_results": {"notes": ["Aligned by the mean electrostatic potential, HSE06's valence-band top lies 0.30 eV below r²SCAN's, and its conduction-band bottom 0.17 eV above r²SCAN's, whose gap is 2.16 eV with the supercell's settings. The chemical potentials are bounded by the crystal's competing phases, calculated in our DFT code with r²SCAN at 0 K. Any lower form of its own formula is ignored.", "p-type limit: 0.84 eV, counted from the valence-band top into the gap. With the Fermi level there, the F vacancy (+) costs nothing. This is in the growth that favours p-type doping most, with chemical potentials, counted from the elements at 0 K, of −5.75 eV for La, −0.15 eV for Se and −4.13 eV for F, in equilibrium with solid La₂SeF₄ (structure by analogy) and solid LaSe₂ from the Materials Project. The limit depends on how stable solid La₂SeF₄ really is, for which only a predicted structure was used.", "In that growth, with the Fermi level at the valence-band top, the formation energies, in the order in which the donors would pin it, are −0.84 eV for the F vacancy (+), −0.34 eV for the Se vacancy (2+), 0.25 eV for La on Se (5+), 0.32 eV for F on Se (+), 2.27 eV for La on Se (4+, spin 1/2), 2.73 eV for La on F (4+), 2.49 eV for interstitial La (3+), 4.89 eV for La on Se (3+), 2.23 eV for interstitial F (+), 2.60 eV for Se on La (+) and 5.62 eV for La on F (2+). For La on F (3+) there is only a rough estimate from PBEsol, by which it would pin the Fermi level later. Around the F vacancy (+), its 3 nearest La (at first 2.44 Å away) move about 0.15 Å outwards.", "n-type limit: −1.02 eV, counted from the conduction-band bottom into the gap, and so inside the band. Only with the Fermi level there would the La vacancy (3−) cost nothing. This is in the growth that favours n-type doping most, with chemical potentials, counted from the elements at 0 K, of −1.57 eV for La, −2.94 eV for Se and −5.53 eV for F, in equilibrium with solid La₂SeF₄ (structure by analogy) and solid LaSe from the Materials Project. The limit depends on how stable solid La₂SeF₄ really is, for which only a predicted structure was used.", "In that growth, with the Fermi level at the conduction-band bottom, the formation energies, in the order in which the acceptors would pin it, are 3.06 eV for the La vacancy (3−), 6.05 eV for F on La (4−), 8.37 eV for Se on La (5−), 8.62 eV for Se on La (4−, spin 1/2), 7.17 eV for F on La (3−, spin 1/2), 2.48 eV for interstitial F (−), 7.76 eV for Se on La (3−), 2.60 eV for Se on F (−), 5.37 eV for the La vacancy (2−, spin 1/2), 6.69 eV for La on F (2−), 7.88 eV for interstitial Se (2−), 8.71 eV for Se on La (2−, spin 1/2), 8.83 eV for F on La (2−), 6.32 eV for La on F (−, spin 1/2), 7.00 eV for La on Se (−), 9.30 eV for Se on La (−) and 11.28 eV for F on La (−, spin 1/2). Where a defect costs more at a greater charge, by these energies it never takes that charge with the Fermi level in the gap. Around the La vacancy (3−), its 3 nearest F (at first 2.44 Å away) move about 0.15 Å outwards.", "HSE06 often falls short in a gap this wide. DD-RSH-CAM, a hybrid whose exact exchange follows the crystal's screening in r²SCAN, puts the band edges 3.1 eV apart, by our DFT code and without spin–orbit coupling. With its edges in place of HSE06's, the same defects would give a p-type limit of 1.05 eV and an n-type limit of −0.80 eV. In our tests on four oxides and nitrides, published n-type limits lay within about 0.2 eV of DD-RSH-CAM's, and three p-type ones between the two hybrids'.", "F on La (2+), F on La (+), Se on La (3+) and Se on La (2+) are left out, since each doesn't hold that charge here, and takes electrons from the valence band or from distant atoms. La on Se (+), the F vacancy (−), the Se vacancy (2−), the Se vacancy (−), interstitial Se (−), La on F (4−), La on F (3−), La on Se (3−) and La on Se (2−) are left out, since each doesn't hold that charge here, and gives electrons to the conduction band or to distant atoms. Whether a defect holds a charge was tested only in PBEsol or r²SCAN, so a state that is left out might be held with the Fermi level between r²SCAN's band edge and HSE06's. The n-type limit lies beyond r²SCAN's own band edge, so such a state could pin the Fermi level sooner. A hole or an electron in a wide orbital that is made of a band's own states is taken to move with that band's edge from r²SCAN to HSE06. The formation energies above include that change, which is 0.34 eV for La on Se (3+), 0.30 eV for the La vacancy (2−, spin 1/2), 0.34 eV for interstitial Se (2−), 0.30 eV for F on La (−, spin 1/2) and 0.34 eV for La on Se (−). Far inside a band, a charge state that wasn't calculated can form first. So may one that the defect doesn't hold at the band's edge. Such a limit can therefore be too hopeful, by up to about 1 eV.", "The remaining notes are on the crystal's structure and ground state.", "Only estimates put some other structures of this formula higher, so one may still be lower. They rest partly on a stored DFT result in our DFT code's r²SCAN+D4, shifted by a fit to the scale of our DFT code's r²SCAN, and partly on structures that a learned potential relaxed, and DFT didn't."]}, "run_times": {"this_property": ["Our DFT code, r²SCAN single point (6 atoms, 108 k-points): 6 s on 4 vCPUs (AMD EPYC).", "Our DFT code, HSE06 single point (6 atoms, 108 k-points): 20 s on 16 vCPUs (AMD EPYC).", "Our DFT code, r²SCAN single point with band energies (6 atoms, 196 k-points, bands at 4 k-points): 6 s on 4 vCPUs (AMD EPYC).", "Our DFT code, r²SCAN DFPT Γ-point phonons, permittivity and Born charges with their ground state (6 atoms, 196 k-points, further k-points of its own for the field's response): 24 s on 16 vCPUs (AMD EPYC).", "pydefect, finite-size charge corrections, 95 runs: 1 to 4 s each on 4 vCPUs, summing to 3.7 min.", "Our DFT code, r²SCAN DFPT permittivity and Born charges with their ground state (6 atoms, 196 k-points, further k-points of its own for the field's response): 30 s on 4 vCPUs (AMD EPYC).", "Our DFT code, RPA@r²SCAN dielectric matrix at one q-point with its ground state (6 atoms, 4 k-points, 1,143 empty bands, 150 eV screening cutoff): 8 s on 16 vCPUs (AMD EPYC).", "Our DFT code, DD-RSH-CAM single point (6 atoms, 108 k-points): 21 s on 16 vCPUs (AMD EPYC).", "Its runs, timed or not, include those on the perfect crystal, and any on an element, but not those behind its hull of competing phases."]}}